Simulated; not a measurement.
{"material": "ZrO2 with Sc on 18.8% of the cation sites and compensating vacancies on 4.69% of the O sites, stress-free", "wanted": "its permittivity, stiffness and piezoelectric constants", "series": ["Fluorite oxides with 6 Sc on cation sites and 3 anion vacancies, in a cell of 32 formula units, stress-free: the host changes", "ZrO2 with 6 X on cation sites and 3 anion vacancies, in a cell of 32 formula units, stress-free: the element X changes", "ZrO2 with 2n Sc on cation sites and n anion vacancies, in a cell of 32 formula units, stress-free: the number n changes"], "method": "Plane-wave PAW DFT in our DFT code, at 0 K, in a neutral periodic cell of 32 formula units, Zr26Sc6O61, with a smooth cutoff centred at 570 eV (510 in HSE06). Structures were searched with the learned potential PET-MAD, and relaxed on the forces of r²SCAN+rVV10. The cations are in one fixed quasi-random arrangement. Vacancies and guest anions are on the lowest sites that a search of each stress-free phase found. The search for the tetragonal phase leans against forms in which Hf and Zr lose their eighth bond, so such a form can lie lower. The cell's edges are relaxed and its angles held, but for the monoclinic one. Values in r²SCAN, PBEsol, LDA and HSE06 are each relaxed again in that functional, on its own lattice. Gaps are between the last filled and the first empty level on four k-points that include Γ, after a search for lower electronic states. Optical permittivities and Born charges are by perturbation theory, on k-points that our DFT code refines. The ions' harmonic response, the stiffness and the Berry phases are by finite differences on the k-point (¼, ¼, ¼), and in HSE06 on those four points.", "definitions": "Permittivities are relative and at fixed strain, stiffnesses are at fixed field, and piezoelectric constants are the proper ones. All are those of one domain, with no part from moving walls, hopping defects or a change of phase. Axes 1, 2 and 3 are x, y and z, which lie along or near each cell's a, b and c. In the polar phase a is the long axis, and c points along the polarisation as counted from the fluorite structure. The tetragonal phase has a cell like the fluorite's, and its fourfold axis is that of its largest shift, which is usually a. d33f is along c, with the plane across it clamped. A mean is a third of the trace. The effective polar frequency is that at which one vibration with all the Born charges' strength would give the ions' part of the permittivity. The shifts are means along axis 3, for a field or a strain along it, and linearity is tested only there. Coordinations are Hoppe's effective ones.", "known_errors": ["Mean errors of r²SCAN+rVV10 against measurements at room temperature, with marks that were set beforehand: monoclinic and polar fluorites' static permittivity, 17% on 4 values (mark 25%); bulk yttria-stabilised zirconia's static permittivity, 21% on 4 values (mark 20%) and 44% on 1 change with doping, which misses; doped tetragonal and cubic films' static permittivity, 41% on 6 values (mark 25%), which misses; yttria-stabilised zirconia's optical permittivity, 9% on 1 value (mark 10%).", "For HfO2 and its alloys alone, the sizes were off by these amounts: static permittivity −31 to +145% (8 values).", "For ZrO2 and its alloys alone, the sizes were off by these amounts: static permittivity −11 to +27% (6 values); optical permittivity +9% (1 value).", "Laboratories differ by up to about half on these permittivities. Stiffnesses, piezoelectric constants, strained films and uncompensated vacancies weren't checked against measurements.", "Against denser k-meshes, in one or two doped cells, the semilocal permittivities, stiffnesses and e33 moved by 0.2% at most, and the shears' e by under 2%, but the one k-point splits tetragonal HfO2's two equal principal values by up to 6%.", "In 16 polar cells VASP, along our DFT code's patterns of shifts, differed on average by 2.9% in the ions' part of ε33, 3.7% in e33 and 0.6% in C33.", "In 3 doped hafnias, the standard deviation between two or three quasi-random arrangements was 0 to 2% in the monoclinic phase's mean static permittivity, 1 to 5% in the polar one's, 18 to 39% in the tetragonal one's and 7 to 43% in e33.", "In 5 doped zirconias, the standard deviation between two or three quasi-random arrangements was 0 to 1% in the monoclinic phase's mean static permittivity, 1 to 10% in the polar one's, 2 to 7% in the tetragonal one's and 3 to 32% in e33."], "doubts": ["Some of these results are doubtful; see the notes after them."], "phases": {"polar orthorhombic (Pca2₁)": {"mean_static_permittivity": {"r²SCAN+rVV10": 28.4, "r²SCAN": 28.7, "PBEsol": 29.3, "HSE06": 27.7}, "static_permittivity_11_22_33": {"r²SCAN+rVV10": [21.7, 26.7, 37.0], "r²SCAN": [22.2, 27.7, 36.3], "PBEsol": [23.1, 28.5, 36.2], "HSE06": [21.6, 26.6, 34.8]}, "mean_optical_permittivity": {"r²SCAN+rVV10": 4.9, "r²SCAN": 4.88, "PBEsol": 5.34, "HSE06": 4.53}, "e33_C_per_m2": {"r²SCAN+rVV10": -0.27, "r²SCAN": -0.09, "PBEsol": -0.37, "HSE06": 0.0}, "e31_C_per_m2": {"r²SCAN+rVV10": 0.89, "r²SCAN": 0.69, "PBEsol": 0.67, "HSE06": 0.67}, "e32_C_per_m2": {"r²SCAN+rVV10": -1.3, "r²SCAN": -1.11, "PBEsol": -1.14, "HSE06": -0.96}, "e15_C_per_m2": {"r²SCAN+rVV10": 0.15, "r²SCAN": 0.16, "PBEsol": 0.13, "HSE06": 0.16}, "e24_C_per_m2": {"r²SCAN+rVV10": 1.1, "r²SCAN": 1.13, "PBEsol": 1.11, "HSE06": 1.06}, "d33_pm_per_V": {"r²SCAN+rVV10": -0.1, "r²SCAN": 1.0, "PBEsol": -0.6, "HSE06": 1.3}, "d31_pm_per_V": {"r²SCAN+rVV10": 10.6, "r²SCAN": 15.1, "PBEsol": 9.0, "HSE06": 15.5}, "d32_pm_per_V": {"r²SCAN+rVV10": -6.9, "r²SCAN": -7.0, "PBEsol": -5.7, "HSE06": -6.1}, "d15_pm_per_V": {"r²SCAN+rVV10": 5.8, "r²SCAN": 11.9, "PBEsol": 6.1, "HSE06": 13.8}, "d24_pm_per_V": {"r²SCAN+rVV10": 31.8, "r²SCAN": 46.3, "PBEsol": 33.5, "HSE06": 44.9}, "d33f_pm_per_V": {"r²SCAN+rVV10": -0.12, "r²SCAN": 0.99, "PBEsol": -0.45, "HSE06": 1.3}, "C11_C22_C33_GPa": {"r²SCAN+rVV10": [304, 381, 395], "r²SCAN": [275, 372, 387], "PBEsol": [297, 366, 379], "HSE06": [271, 385, 398]}, "C23_C13_C12_GPa": {"r²SCAN+rVV10": [130, 103, 143], "r²SCAN": [124, 89, 126], "PBEsol": [126, 103, 137], "HSE06": [125, 84, 122]}, "C44_C55_C66_GPa": {"r²SCAN+rVV10": [49, 59, 79], "r²SCAN": [46, 53, 78], "PBEsol": [46, 57, 76], "HSE06": [47, 51, 78]}, "Hill_bulk_and_shear_moduli_GPa": {"r²SCAN+rVV10": [194, 75], "r²SCAN": [170, 68], "PBEsol": [188, 72], "HSE06": [167, 68]}, "gap_eV": {"r²SCAN+rVV10": 3.85, "r²SCAN": 3.87, "PBEsol": 3.44, "HSE06": 5.01}, "lattice_constants_A": {"r²SCAN+rVV10": [5.204, 5.059, 5.108], "r²SCAN": [5.225, 5.067, 5.121], "PBEsol": [5.192, 5.047, 5.095], "HSE06": [5.207, 5.055, 5.105]}, "no_value": {"LDA": "It relaxed to a structure nearer to the tetragonal phase. It ended 0.28 Å rms from the pure tetragonal phase, with 1 atom over 0.7 Å from its sites, and 23% of the way to the antipolar phase."}, "what_explains_them_in_r²SCAN+rVV10": {"volume_per_cation_site_A3": 33.62, "density_g_per_cm3": 5.584, "by_element": {"Sc": {"coordination": 6.0, "bond_A": 2.12, "bader_charge_e": 2.11, "mean_born_charge_e": 3.89, "shift_against_O_pm_per_MV_per_cm": 1.81, "shift_against_O_pm_per_percent_of_strain": -0.26}, "Zr": {"coordination": 6.6, "bond_A": 2.142, "bader_charge_e": 2.68, "mean_born_charge_e": 5.3, "shift_against_O_pm_per_MV_per_cm": 1.47, "shift_against_O_pm_per_percent_of_strain": -0.41}, "O": {"coordination": 3.4, "bond_A": 2.139, "bader_charge_e": -1.35, "mean_born_charge_e": -2.64}}, "largest_shear_stress_that_the_held_shape_leaves_GPa": 1.1, "anions'_mean_polar_shift_A": 0.216, "vacancies'_and_guest_anions'_sites": [{"what": "anion vacancy", "bonded_sites": ["Sc", "Sc", "Zr"], "nearest_dopant_A": 2.0, "nearest_vacancy_A": 2.8}, {"what": "anion vacancy", "bonded_sites": ["Sc", "Sc", "Zr"], "nearest_dopant_A": 2.1, "nearest_vacancy_A": 2.8}, {"what": "anion vacancy", "bonded_sites": ["Sc", "Zr", "Zr"], "nearest_dopant_A": 2.0, "nearest_vacancy_A": 5.8}], "effective_polar_frequency_per_cm": 274, "ions'_part_of_the_permittivity_33": {"linear": 32.1, "between fields of ±1 MV/cm": 33.7}, "with_the_ions_clamped": {"e33_C_per_m2": 0.49, "C33_GPa": 427}, "ions'_part_of_e33_C_per_m2": {"linear": -0.76, "between strains of ±0.5%": -0.77}}}, "tetragonal (P4₂/nmc)": {"mean_static_permittivity": {"r²SCAN+rVV10": 29.4, "r²SCAN": 30.8, "PBEsol": 31.3, "LDA": 29.2, "HSE06": 29.3}, "static_permittivity's_principal_values": {"r²SCAN+rVV10": [24.0, 30.6, 33.6], "r²SCAN": [24.3, 32.5, 35.7], "PBEsol": [26.0, 32.2, 35.6], "LDA": [24.9, 29.4, 33.3], "HSE06": [23.8, 30.4, 33.6]}, "mean_optical_permittivity": {"r²SCAN+rVV10": 4.98, "r²SCAN": 4.96, "PBEsol": 5.43, "LDA": 5.43, "HSE06": 4.6}, "Hill_bulk_and_shear_moduli_GPa": {"r²SCAN+rVV10": [203, 82]}, "gap_eV": {"r²SCAN+rVV10": 4.36, "r²SCAN": 4.39, "PBEsol": 3.85, "LDA": 3.82, "HSE06": 5.56}, "lattice_constants_A": {"r²SCAN+rVV10": [5.077, 5.075, 5.102], "r²SCAN": [5.089, 5.086, 5.12], "PBEsol": [5.066, 5.063, 5.085], "LDA": [5.024, 5.023, 5.038], "HSE06": [5.074, 5.071, 5.099]}, "share_of_Hf_and_Zr_with_eight_bonds_of_those_that_vacancies_allow": {"r²SCAN+rVV10": 0.8, "r²SCAN": 0.8, "PBEsol": 0.86, "LDA": 0.86, "HSE06": 0.8}, "what_explains_them_in_r²SCAN+rVV10": {"volume_per_cation_site_A3": 32.86, "density_g_per_cm3": 5.712, "by_element": {"Sc": {"coordination": 6.7, "bond_A": 2.161, "bader_charge_e": 2.13, "mean_born_charge_e": 3.93, "shift_against_O_pm_per_MV_per_cm": 0.71}, "Zr": {"coordination": 7.0, "bond_A": 2.161, "bader_charge_e": 2.69, "mean_born_charge_e": 5.35, "shift_against_O_pm_per_MV_per_cm": 0.71}, "O": {"coordination": 3.7, "bond_A": 2.163, "bader_charge_e": -1.36, "mean_born_charge_e": -2.67}}, "largest_shear_stress_that_the_held_shape_leaves_GPa": 0.5, "anions'_mean_tetragonal_shift_along_a_b_c_A": [0.03, 0.05, 0.15], "vacancies'_and_guest_anions'_sites": [{"what": "anion vacancy", "bonded_sites": ["Sc", "Zr", "Zr", "Zr"], "nearest_dopant_A": 2.1, "nearest_vacancy_A": 5.7}, {"what": "anion vacancy", "bonded_sites": ["Sc", "Sc", "Sc", "Zr"], "nearest_dopant_A": 2.1, "nearest_vacancy_A": 5.2}, {"what": "anion vacancy", "bonded_sites": ["Zr", "Zr", "Zr", "Zr"], "nearest_dopant_A": 4.0, "nearest_vacancy_A": 5.2}], "effective_polar_frequency_per_cm": 271, "ions'_part_of_the_permittivity_33": {"linear": 19.2, "between fields of ±1 MV/cm": 19.2}}}, "monoclinic (P2₁/c)": {"mean_static_permittivity": {"r²SCAN+rVV10": 18.4, "r²SCAN": 18.8, "PBEsol": 19.4, "LDA": 18.2, "HSE06": 18.1}, "static_permittivity's_principal_values": {"r²SCAN+rVV10": [15.9, 18.9, 20.4], "r²SCAN": [16.3, 19.3, 20.9], "PBEsol": [16.8, 19.9, 21.6], "LDA": [15.8, 18.6, 20.2], "HSE06": [15.8, 18.5, 20.0]}, "mean_optical_permittivity": {"r²SCAN+rVV10": 4.7, "r²SCAN": 4.67, "PBEsol": 5.09, "LDA": 5.09, "HSE06": 4.34}, "Hill_bulk_and_shear_moduli_GPa": {"r²SCAN+rVV10": [187, 86]}, "gap_eV": {"r²SCAN+rVV10": 4.12, "r²SCAN": 4.17, "PBEsol": 3.69, "LDA": 3.64, "HSE06": 5.35}, "lattice_constants_A": {"r²SCAN+rVV10": [5.289, 5.153, 5.187], "r²SCAN": [5.308, 5.17, 5.194], "PBEsol": [5.281, 5.147, 5.177], "LDA": [5.233, 5.106, 5.14], "HSE06": [5.297, 5.163, 5.176]}, "what_explains_them_in_r²SCAN+rVV10": {"angles_deg": [90.0, 90.0, 99.4], "volume_per_cation_site_A3": 34.87, "density_g_per_cm3": 5.383, "by_element": {"Sc": {"coordination": 6.0, "bond_A": 2.121, "bader_charge_e": 2.11, "mean_born_charge_e": 3.91, "shift_against_O_pm_per_MV_per_cm": 0.59}, "Zr": {"coordination": 6.5, "bond_A": 2.133, "bader_charge_e": 2.67, "mean_born_charge_e": 5.18, "shift_against_O_pm_per_MV_per_cm": 0.54}, "O": {"coordination": 3.4, "bond_A": 2.131, "bader_charge_e": -1.35, "mean_born_charge_e": -2.59}}, "largest_shear_stress_that_the_held_shape_leaves_GPa": 1.1, "vacancies'_and_guest_anions'_sites": [{"what": "anion vacancy", "bonded_sites": ["Sc", "Zr", "Zr"], "nearest_dopant_A": 2.1, "nearest_vacancy_A": 4.0}, {"what": "anion vacancy", "bonded_sites": ["Sc", "Sc", "Zr"], "nearest_dopant_A": 2.1, "nearest_vacancy_A": 4.0}, {"what": "anion vacancy", "bonded_sites": ["Sc", "Zr", "Zr"], "nearest_dopant_A": 2.1, "nearest_vacancy_A": 5.6}], "effective_polar_frequency_per_cm": 351, "ions'_part_of_the_permittivity_33": {"linear": 14.1, "between fields of ±1 MV/cm": 14.1}}}}, "changes": {"from": "ZrO2, stress-free", "the polar phase's mean static permittivity": {"r²SCAN+rVV10": 3.4, "r²SCAN": 2.9, "PBEsol": 2.9, "HSE06": 2.9, "methods_agree_on_the_sign": "yes"}, "the polar phase's e33, in C/m²": {"r²SCAN+rVV10": 1.39, "r²SCAN": 1.39, "PBEsol": 1.19, "HSE06": 1.41, "methods_agree_on_the_sign": "yes"}, "the polar phase's d33 with its plane clamped, in pm/V": {"r²SCAN+rVV10": 4.31, "r²SCAN": 4.89, "PBEsol": 3.84, "HSE06": 4.86, "methods_agree_on_the_sign": "yes"}, "the tetragonal phase's mean static permittivity": {"r²SCAN+rVV10": -19.3, "r²SCAN": -26.0, "PBEsol": -20.2, "LDA": -11.0, "HSE06": -23.0, "methods_agree_on_the_sign": "yes"}, "the monoclinic phase's mean static permittivity": {"r²SCAN+rVV10": -1.4, "r²SCAN": -1.3, "PBEsol": -1.2, "LDA": -1.3, "HSE06": -1.1, "methods_agree_on_the_sign": "yes"}}, "r²SCAN+rVV10_structure_of_the_polar_phase": {"cell_A": [[10.407, 0.0, 0.0], [0.0, 10.117, 0.0], [0.0, 0.0, 10.216]], "fractional_positions": {"Sc": "0.9816 0.9854 0.9992; 0.7601 0.4910 0.7514; 0.5235 0.7710 0.7486; 0.5060 0.4900 0.4965; 0.5267 0.2708 0.2418; 0.2428 0.4755 0.7560", "Zr": "0.9824 0.9924 0.5024; 0.0228 0.7538 0.7480; 0.0041 0.7537 0.2415; 0.9798 0.4895 0.9980; 0.9833 0.4878 0.5065; 0.0093 0.2542 0.7508; 0.0206 0.2582 0.2522; 0.7709 0.9888 0.7578; 0.7631 0.9933 0.2514; 0.7277 0.7573 0.0052; 0.7309 0.7518 0.5060; 0.7678 0.4912 0.2557; 0.7390 0.2502 0.9962; 0.7326 0.2566 0.5040; 0.4886 0.9928 0.0005; 0.4913 0.9892 0.5136; 0.5053 0.7623 0.2594; 0.5040 0.4908 0.0074; 0.5104 0.2657 0.7487; 0.2642 0.9897 0.7500; 0.2380 0.0006 0.2242; 0.2368 0.7541 0.9978; 0.2352 0.7722 0.4734; 0.2700 0.4907 0.2510; 0.2404 0.2629 0.0005; 0.2409 0.2664 0.5044", "O": "0.8662 0.8448 0.8749; 0.8894 0.8523 0.6264; 0.8577 0.8566 0.3756; 0.8746 0.8532 0.1253; 0.9337 0.5912 0.8206; 0.8291 0.5956 0.5787; 0.9304 0.5915 0.3290; 0.8192 0.5921 0.0790; 0.8636 0.3562 0.8746; 0.8812 0.3526 0.6255; 0.8704 0.3537 0.3774; 0.8894 0.3534 0.1272; 0.9323 0.0894 0.8280; 0.8170 0.0881 0.5763; 0.9283 0.0954 0.3267; 0.8235 0.0912 0.0795; 0.6241 0.8955 0.8801; 0.6341 0.8948 0.6308; 0.6072 0.8846 0.3830; 0.6270 0.8917 0.1316; 0.6319 0.6346 0.8594; 0.5718 0.6510 0.5956; 0.6693 0.6477 0.3402; 0.5711 0.6510 0.1061; 0.6125 0.3828 0.8771; 0.6368 0.3884 0.6269; 0.6264 0.3912 0.3725; 0.6412 0.3914 0.1237; 0.6807 0.1551 0.8212; 0.5643 0.1610 0.5781; 0.6516 0.1386 0.3372; 0.5755 0.1544 0.0762; 0.3714 0.8553 0.8723; 0.3827 0.8479 0.6146; 0.3615 0.9151 0.3656; 0.3768 0.8593 0.1238; 0.4001 0.6309 0.3794; 0.3313 0.5958 0.0748; 0.3686 0.3806 0.8770; 0.3785 0.3894 0.6246; 0.3758 0.3587 0.3724; 0.3910 0.3632 0.1249; 0.4301 0.0968 0.8285; 0.3266 0.1018 0.5791; 0.3348 0.1046 0.0860; 0.1187 0.8890 0.8674; 0.1373 0.8954 0.6145; 0.1065 0.8905 0.3669; 0.1248 0.8849 0.1158; 0.2052 0.6549 0.8182; 0.1047 0.6469 0.5684; 0.1798 0.6662 0.3030; 0.0685 0.6542 0.0635; 0.1111 0.3847 0.8791; 0.1268 0.3887 0.6264; 0.1224 0.3993 0.3754; 0.1400 0.3931 0.1259; 0.1855 0.1579 0.8269; 0.0705 0.1566 0.5736; 0.1942 0.1609 0.3323; 0.0883 0.1433 0.0925"}}, "notes_on_the_results": {"doubts": ["In HSE06 the polar cell lies 25% of the way from the pure phase to the tetragonal phase, so its piezoelectric constants can be far from an undistorted one's.", "Of two searches for the stress-free polar phase, before any neutral vacancy was added, the less distorted cell was kept, which lay 23% of the way to another phase or variant. The other, at 27%, was 17 meV per formula unit lower in r²SCAN+rVV10.", "The methods disagree widely on the polar phase's e33, in C/m²: from -0.37 to 0.0."]}, "run_times": ["one phase's search with PET-MAD, and its r²SCAN+rVV10 relaxations in our DFT code, 3 runs (93 atoms): 1,288 to 2,579 s each on 4 vCPUs (AMD EPYC).", "one phase's search with PET-MAD, and its r²SCAN+rVV10 relaxations in our DFT code, 3 runs (93 atoms): 2,594 to 3,826 s each on 8 vCPUs (AMD EPYC, Intel Xeon).", "r²SCAN+rVV10 relaxations and responses to fields and strains, for 3 phases, in our DFT code (93 atoms): 2,233 s on 16 vCPUs (AMD EPYC).", "the phases relaxed again in r²SCAN, in our DFT code, with steps from PET-MAD (93 atoms): 93 s on 8 vCPUs (AMD EPYC).", "r²SCAN relaxations and responses to fields and strains, for 3 phases, in our DFT code (93 atoms): 1,240 s on 16 vCPUs (AMD EPYC).", "the phases relaxed again in PBEsol, in our DFT code, with steps from PET-MAD (93 atoms): 81 s on 8 vCPUs (AMD EPYC).", "PBEsol relaxations and responses to fields and strains, for 3 phases, in our DFT code (93 atoms): 735 s on 16 vCPUs (AMD EPYC).", "the phases relaxed again in LDA, in our DFT code, with steps from PET-MAD (93 atoms): 146 s on 8 vCPUs (AMD EPYC).", "LDA relaxations and responses to fields and strains, for 2 phases, in our DFT code (93 atoms): 309 s on 16 vCPUs (AMD EPYC).", "HSE06 relaxations and responses to fields and strains, for 3 phases, in our DFT code (93 atoms): 326 s on one H200."]}